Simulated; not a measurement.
{"formula": "BaGaCr2O8", "space_group": "P-3", "property": "phonon spectrum", "method": {"name": "harmonic phonons by finite displacements in r²SCAN+U", "program": "Our DFT code for the forces and phonopy 4.13 for the dynamical matrices, with our own scripts for the force constants, their interpolation and the sums", "known_error": "In our tests of r²SCAN, 11 of 136 crystals with a measured structure had an imaginary mode, and in 7 crystals whose lowest mode was at 20i to 73i cm⁻¹, VASP's lay within 9 cm⁻¹ of it. Those tests had phonopy's usual interpolation, and not this one, which hasn't been tested against measurement. It's least sure for the softest sound waves, which it can make too stiff or too soft, above all in layers, chains or molecules."}, "notes": ["The force constants are from frozen waves at 8 distinct wavevectors, on a superlattice that is at least 10 Å across.", "Its magnetic state has less symmetry than its space group, as has any distortion that comes with it, which can split modes, and where it makes two kinds of one named point, the softer is listed.", "The electrons are smeared by 0.15 eV, which weakens any anomaly that comes from the Fermi surface.", "The zone's boundary is listed only where a wave doubles the cell.", "r²SCAN can invent an imaginary mode in a magnetic metal: in our test it gave a stable ferromagnet (hcp Co) a large one, in two programs.", "The k-points can move a metal's low modes far: in our tests a denser mesh raised one by half in one metal, and made a large imaginary one real in another.", "The spectrum is that of this magnetic state, and weak moments that the real metal lacks could hide an instability.", "A negative frequency is an imaginary one.", "The remaining notes are on the crystal's structure and ground state.", "r²SCAN+U can choose the wrong magnetic order, or give one to a crystal that really has none."], "caution": "Some of these results are doubtful; see the notes after them.", "values": {"has_imaginary_modes": true, "most_imaginary_frequency_cm-1": -143, "most_imaginary_at": "M", "highest_frequency_cm-1": 997, "optical_frequencies_at_gamma_cm-1": [-71, 78, 81, 87, 106, 128, 143, 161, 161, 190, 198, 216, 229, 279, 300, 333, 341, 342, 355, 368, 392, 411, 416, 440, 450, 616, 790, 827, 836, 850, 890, 921, 955], "frequencies_at_zone_boundary_cm-1": {"M": [-143, -126, 54, 71, 82, 101, 102, 107, 127, 155, 167, 169, 180, 207, 225, 229, 243, 256, 303, 316, 327, 337, 366, 383, 396, 433, 445, 446, 466, 669, 796, 848, 880, 882, 924, 997], "L": [-130, -125, 49, 80, 84, 92, 108, 128, 139, 159, 161, 182, 197, 202, 224, 225, 235, 245, 306, 321, 327, 338, 372, 383, 396, 433, 438, 451, 492, 646, 795, 848, 888, 890, 912, 995], "A": [38, 54, 60, 68, 74, 85, 86, 100, 142, 151, 160, 165, 167, 180, 231, 245, 270, 306, 335, 340, 348, 353, 364, 380, 405, 408, 445, 454, 758, 784, 790, 834, 837, 862, 939, 953]}, "dispersion_cm-1": {"(ζ, 0, 0)": {"ζ = 0": [-71, 0, 0, 0, 78, 81, 87, 106, 128, 143, 161, 161, 190, 198, 216, 229, 279, 300, 333, 341, 342, 355, 368, 392, 411, 416, 440, 450, 616, 790, 827, 836, 850, 890, 921, 955], "ζ = 1/4*": [-38, 45, 50, 59, 75, 89, 97, 117, 130, 144, 158, 161, 177, 199, 206, 234, 283, 287, 320, 331, 336, 360, 363, 385, 405, 419, 444, 448, 549, 734, 820, 835, 864, 890, 928, 970], "ζ = 1/2": [-117, 54, 70, 77, 84, 99, 107, 116, 140, 146, 173, 186, 197, 218, 220, 234, 239, 263, 303, 321, 335, 346, 366, 378, 382, 437, 446, 447, 494, 648, 823, 860, 879, 894, 911, 985]}, "(ζ, ζ, 0)": {"ζ = 0": [-71, 0, 0, 0, 78, 81, 87, 106, 128, 143, 161, 161, 190, 198, 216, 229, 279, 300, 333, 341, 342, 355, 368, 392, 411, 416, 440, 450, 616, 790, 827, 836, 850, 890, 921, 955], "ζ = 1/3*": [-117, -87, 61, 77, 88, 94, 130, 133, 136, 152, 163, 174, 194, 199, 213, 228, 244, 246, 316, 325, 330, 351, 362, 369, 420, 424, 434, 450, 518, 565, 840, 846, 882, 894, 911, 992], "ζ = 1/2": [-143, -126, 54, 71, 82, 101, 102, 107, 127, 155, 167, 169, 180, 207, 225, 229, 243, 256, 303, 316, 327, 337, 366, 383, 396, 433, 445, 446, 466, 669, 796, 848, 880, 882, 924, 997]}, "(0, 0, ζ)": {"ζ = 0": [-71, 0, 0, 0, 78, 81, 87, 106, 128, 143, 161, 161, 190, 198, 216, 229, 279, 300, 333, 341, 342, 355, 368, 392, 411, 416, 440, 450, 616, 790, 827, 836, 850, 890, 921, 955], "ζ = 1/4*": [29, 33, 45, 65, 67, 76, 89, 101, 128, 146, 159, 163, 182, 184, 225, 238, 274, 303, 334, 341, 345, 354, 366, 386, 408, 412, 443, 452, 672, 789, 823, 836, 843, 871, 933, 954], "ζ = 1/2": [38, 54, 60, 68, 74, 85, 86, 100, 142, 151, 160, 165, 167, 180, 231, 245, 270, 306, 335, 340, 348, 353, 364, 380, 405, 408, 445, 454, 758, 784, 790, 834, 837, 862, 939, 953]}}, "density_of_states": {"bin_width_cm-1": 50, "percent_of_modes": [2, 11, 10, 11, 8, 4, 10, 7, 9, 2, 1, 1, 1, 1, 0, 1, 4, 6, 3, 3], "percent_imaginary": 4.1}, "mean_frequency_cm-1": null, "zero_point_energy_meV_per_atom": null, "vibrational_entropy_J_per_K_mol_atoms": null, "isochoric_heat_capacity_J_per_K_mol_atoms": null}, "structure": {"cell": {"a": 5.167, "c": 7.332}, "sites": [["Ba", "1a", 0, 0, 0], ["Ga", "1b", 0, 0, 0.5], ["Cr", "2d", "1/3", "2/3", 0.2707], ["O", "2d", "1/3", "2/3", 0.0472], ["O", "6g", 0.067, 0.3263, 0.3364]], "relaxed_in": "r²SCAN+U (U = 1 eV on Cr)", "starting_structure": "a calculated one from the Alexandria database"}, "ground_state": {"method": "r²SCAN+U", "program": "our DFT code", "energy_above_hull_meV_per_atom": 93, "magnetic_order": "ferromagnetic"}, "notes_on_the_results": {"notes": ["For the interpolation, each force constant is shared among its pair's periodic images, with weights that fall as the seventh power of their distance, and the shares are then adjusted to meet Born and Huang's conditions of rotational invariance and zero stress. That leaves the modes at the superlattice's own wavevectors as they were calculated.", "The imaginary modes weren't calculated again with more k-points, although too few can make one where the bands are steep.", "There are imaginary modes at 7 of the 8 wavevectors that were calculated. The lowest calculated mode is 143i cm⁻¹ at M. It has 90% of its kinetic energy on O, and moves the atoms mostly perpendicular to c. O moves furthest. So the crystal, as calculated, would distort at 0 K, unless zero-point motion prevents it. Heat can make such a structure stable, which harmonic phonons can't show.", "The sums over the modes don't count as values, since they need every mode to be real. With every imaginary mode, which is 4.1% of all, taken as a real one of the same size, the sums over the zone give a mean frequency of 360 cm⁻¹, a zero-point energy of 67.0 meV per atom, and at 298 K an entropy of 23.1 and a heat capacity of 18.9 J/(K·mol of atoms). The lowest gap in the spectrum runs from 939 to 953 cm⁻¹.", "It's calculated as a metal, without LO–TO splitting, so if the real crystal has a gap, the top of each band of modes may be too low.", "The forces are those of its calculated ferromagnetic order at 0 K.", "The dispersion's lines are in the reciprocal axes of the conventional cell, and run from Γ up to the wave that doubles the primitive cell. A point with * is interpolated, which is least sure for the lowest branches, and can make a real mode imaginary, or an imaginary one real. The moments make some equivalent directions unlike. Each line is only one of those, and its indices don't say which.", "The remaining notes are on the crystal's structure and ground state.", "In its magnetic order, a distortion strains the crystal by up to 0.6% and shifts atoms by up to 0.07 Å, which is averaged out in the structure that is given.", "The ground state's Fermi level lies about 0.3 eV above a gap of about 2.3 eV, with 1 electron between them for every 12 atoms.", "The crystal comes out as a metal with its U, which suits insulators: a U favours moments, and an order of charges or orbitals that would open a gap can be missed."]}, "run_times": {"this_property": ["Our DFT code, r²SCAN+U single point, 178 runs (spin-polarised): from 62 s (12 atoms, 480 k-points) to 13 min (24 atoms, 240 k-points) on 16 vCPUs, summing to 14 h.", "phonopy, phonon spectrum and thermal properties from given force constants (12 atoms): 3 s on 4 vCPUs (AMD EPYC).", "phonopy, phonon spectrum and thermal properties from given force constants (12 atoms): 7 s on 1 vCPU (Intel Xeon).", "phonopy, phonon density of states from given force constants (12 atoms): 2 s on 1 vCPU (Intel Xeon).", "phonopy, phonon dispersion from given force constants (12 atoms): 1 s on 1 vCPU (Intel Xeon).", "Together these used 218 vCPU-hours."]}}